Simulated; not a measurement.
{"material": "amorphous SiO₂/largely crystalline HfO₂ with an oxide layer of 50% Ga and 50% Y", "family": "dipole layers between amorphous silica and largely crystalline hafnia", "design": {"dopant": "Ga", "codopant": "Y", "share": 50}, "added_cations_1e14_per_cm2": {"Ga": 3.63, "Y": 3.63}, "method": "Learned potentials made this structure. NEP89 quenched the two films, and PET-MAD relaxed them, and then, with every mass set to 25 u, melted the middle of the stack at 5000 K, held it at 3200 K for 4.5 ps, cooled it to 1400 K in 9 ps and then to 100 K, and relaxed it. r²SCAN at 500 eV (PAW, Γ point, dipole correction) then relaxed it for up to 12 steps, towards 0.12 eV/Å. Atoms tagged 0 stayed where the potentials put them, and those tagged 2 moved as one body. The undoped stacks' and crystalline oxides' values were calculated beforehand in the DFT code, with the same PAW files. A threshold shift is the vacuum step of a blank, which is the same stack with a layer of HfO₂, less this stack's.", "check_against_measurements": "This method missed its check: for six elements, differences between mean shifts were 0.32 V off, where 0.25 was allowed and predicting no change gives 0.44. That supports a large change's direction, and not its size. The other quantities are unchecked. No measured shift was compared for Ga. Measured with Y alone, in other stacks: −0.14 V for 0.1 nm of its oxide, and −0.22 V for 0.7 nm (Zheng et al., IEEE Transactions on Electron Devices, 2022).", "limits": "There is no silicon channel, gate metal or fixed charge, and the layer was put at the interface by hand. The potentials have no explicit long-range electrostatics. PET-MAD's energies favour large dipoles more than r²SCAN's do, so it probably exaggerates differences between layers. The slab's free faces can set its gap. The melt's height is fixed by an assumed volume for each oxide, which the added thickness mostly repeats.", "note": "This is one small glass. Its step scatters from glass to glass by 0.6 to 1.2 V, depending on the layer, so only the mean of many is a prediction. A state's shares are as the DFT code divides it among the atoms, and another division would give other shares.", "zero_of_the_shifts": "The blank only adds HfO₂ to HfO₂, which should shift nothing, yet its vacuum step lies 0.26 ± 0.05 V from that of the stack with no layer, for an unknown cause. So the zero of these shifts is unsure by about that much, and those from the blank were mostly more negative than the measured ones. This layer's mean shift is negative from the blank and positive from the stack with no layer, so the calculation doesn't show which way it moves a threshold.", "threshold_shift_of_all_cells_V": {"mean": -0.249, "standard_error": 0.071, "cells": 126, "mean_from_the_stack_with_no_layer": 0.009}, "r2SCAN": {"vacuum_step_hafnia_less_silica_eV": -2.335, "slab_gap_eV": 3.995, "highest_filled_state_shares": {"Si": 0.01, "O": 0.95, "Hf": 0.0, "Y": 0.01, "Ga": 0.02}, "lowest_empty_state_shares": {"Si": 0.0, "O": 0.4, "Hf": 0.6, "Y": 0.0, "Ga": 0.0}, "threshold_shift_V": 0.809, "largest_force_left_eV_per_angstrom": 0.087, "dopants": {"Ga": {"effective_coordination_number": 4.19, "oxygen_bond_angstrom": 1.883, "share_of_its_oxygens_on_Si": 0.59, "share_of_its_oxygens_on_Hf": 0.24}, "Y": {"effective_coordination_number": 5.01, "oxygen_bond_angstrom": 2.257, "share_of_its_oxygens_on_Si": 0.6, "share_of_its_oxygens_on_Hf": 0.25}}, "Si_O_Si_bridges": 40, "oxygens_on_one_Si": 16, "O_O_bonds": 0}, "structure_from_the_learned_potentials": {"cell_angstrom": [10.5, 10.5, 29.0], "elements": "Si Si O O Si O Si O Si Si O O O O O O Si O O Si O O Si O O O O O Si O O O O Si O O Si Si O O Si O Si Si O O Si Si O O O O O O Si O O O O O O O Si O O Si O Si Si O O Si O O O Hf Hf O Hf Hf O Hf Hf O O O O O O Hf O O O O O O O O O Hf Hf O O O Hf Hf O O O Hf O O O O Hf O Hf O O Hf Hf O Hf Hf Hf Hf O O O O O Hf O Hf O O O O O Hf O O O Hf O O Y Ga O O O O Ga Y Y Y Ga Ga O O O O O O", "tags": "10101111000111100010000110110000000110011110001110101001110001100001000111221222111212212211122122212112111212222121112212112121112222112121112211111111111111111111", "positions_angstrom": [[3.459, 4.02, 11.868], [3.743, 7.962, 6.187], [7.402, 5.508, 13.572], [6.683, 7.696, 8.082], [8.802, 6.167, 13.9], [1.263, 7.762, 9.551], [6.156, 8.409, 11.175], [2.716, 5.617, 9.2], [7.82, 4.75, 7.24], [2.595, 2.684, 7.517], [5.491, 1.182, 6.354], [0.534, 1.635, 10.97], [1.658, 4.938, 14.276], [0.125, 3.197, 13.13], [6.23, 9.539, 10.0], [7.615, 5.301, 8.759], [2.109, 6.927, 8.497], [10.08, 1.79, 8.353], [5.85, 1.869, 13.069], [6.416, 6.373, 8.967], [4.412, 10.348, 8.316], [3.906, 3.559, 7.836], [4.159, 0.345, 6.779], [6.346, 6.925, 10.484], [4.693, 8.317, 11.88], [9.396, 4.462, 7.077], [3.423, 2.475, 12.412], [4.66, 0.89, 10.829], [6.806, 7.455, 6.47], [1.114, 6.364, 7.365], [6.284, 1.548, 8.85], [2.072, 2.208, 8.953], [2.573, 7.153, 5.335], [4.028, 4.717, 8.957], [5.128, 5.672, 8.304], [1.914, 4.594, 11.722], [0.028, 8.802, 9.334], [6.64, 1.864, 7.285], [7.368, 5.939, 6.215], [4.219, 4.881, 13.039], [10.339, 1.723, 12.449], [8.76, 7.802, 14.007], [4.276, 8.761, 13.396], [9.496, 8.738, 6.542], [3.752, 9.564, 5.887], [1.523, 3.654, 6.843], [4.473, 1.212, 12.403], [0.757, 1.324, 9.388], [5.073, 2.947, 15.982], [0.493, 5.216, 5.147], [4.282, 4.118, 10.462], [6.892, 3.44, 7.008], [10.068, 5.735, 12.878], [9.544, 8.254, 8.104], [1.056, 6.641, 5.773], [9.668, 8.869, 10.645], [0.836, 10.227, 9.117], [8.75, 1.432, 12.144], [3.296, 7.754, 7.752], [2.926, 1.389, 6.626], [8.011, 1.134, 6.887], [0.198, 0.553, 13.513], [4.4, 4.151, 16.754], [10.473, 7.84, 5.59], [5.292, 7.533, 5.855], [9.605, 1.288, 6.859], [10.063, 10.273, 6.477], [5.409, 0.329, 9.513], [0.107, 3.94, 6.139], [7.954, 8.522, 6.0], [10.096, 2.412, 5.751], [0.805, 4.671, 12.898], [3.191, 9.281, 20.027], [5.939, 7.492, 18.292], [1.877, 4.003, 22.036], [8.597, 0.502, 23.418], [7.057, 2.227, 18.456], [4.595, 7.508, 21.842], [3.35, 0.504, 23.427], [6.011, 2.254, 22.317], [5.767, 5.734, 20.199], [1.784, 9.23, 18.585], [1.619, 2.094, 18.266], [9.848, 4.006, 21.831], [0.456, 9.296, 20.224], [9.847, 0.505, 21.835], [4.646, 2.258, 23.794], [5.689, 9.29, 20.129], [4.596, 0.508, 21.839], [0.764, 5.754, 22.317], [0.484, 4.005, 18.234], [7.52, 8.948, 16.422], [8.415, 2.219, 19.961], [9.845, 7.505, 21.832], [1.876, 7.506, 22.037], [8.13, 10.434, 14.396], [9.894, 2.257, 23.792], [7.454, 9.255, 23.841], [7.454, 5.75, 23.846], [6.951, 9.352, 18.188], [6.011, 9.254, 22.319], [0.459, 2.196, 20.072], [8.31, 0.724, 17.922], [2.204, 2.254, 23.853], [9.576, 7.458, 19.769], [9.568, 0.47, 19.711], [3.044, 3.993, 17.699], [2.205, 9.255, 23.852], [8.65, 6.957, 17.918], [3.349, 7.504, 23.429], [7.126, 0.504, 22.026], [4.596, 4.012, 21.842], [1.876, 0.504, 22.039], [3.247, 5.696, 19.874], [0.763, 2.254, 22.321], [5.763, 2.366, 20.074], [7.093, 5.784, 18.582], [5.503, 4.357, 18.046], [9.895, 9.25, 23.792], [8.6, 7.501, 23.418], [9.596, 3.974, 19.733], [7.453, 2.252, 23.84], [4.323, 0.506, 19.67], [4.426, 7.55, 19.7], [0.762, 9.254, 22.32], [1.727, 5.855, 18.458], [7.126, 4.004, 22.027], [5.753, 0.55, 18.196], [8.42, 5.715, 20.098], [8.446, 9.194, 19.601], [7.123, 7.502, 22.034], [3.349, 4.004, 23.428], [9.895, 5.752, 23.789], [8.599, 4.002, 23.416], [0.538, 7.561, 18.445], [7.183, 8.892, 12.309], [4.646, 5.755, 23.803], [2.907, 0.435, 18.114], [2.203, 5.755, 23.848], [4.31, 4.016, 19.783], [0.132, 8.908, 16.226], [0.472, 5.71, 20.159], [4.648, 9.257, 23.798], [6.009, 5.752, 22.325], [5.429, 8.594, 14.508], [3.947, 10.399, 13.22], [9.269, 9.464, 12.559], [10.052, 7.219, 16.535], [3.01, 7.565, 18.188], [0.805, 2.1, 16.387], [4.331, 5.421, 15.748], [1.04, 5.981, 16.592], [3.271, 5.975, 14.3], [6.09, 3.938, 14.232], [0.164, 4.118, 15.88], [9.877, 0.322, 15.929], [7.618, 1.51, 13.611], [7.194, 8.812, 14.6], [7.929, 2.823, 14.821], [3.201, 2.333, 19.756], [9.254, 5.803, 15.448], [0.402, 0.36, 18.222], [3.096, 7.727, 13.877], [8.113, 3.988, 18.145]]}, "structure_after_r2SCAN": {"cell_angstrom": [10.5, 10.5, 29.0], "elements": "Si Si O O Si O Si O Si Si O O O O O O Si O O Si O O Si O O O O O Si O O O O Si O O Si Si O O Si O Si Si O O Si Si O O O O O O Si O O O O O O O Si O O Si O Si Si O O Si O O O Hf Hf O Hf Hf O Hf Hf O O O O O O Hf O O O O O O O O O Hf Hf O O O Hf Hf O O O Hf O O O O Hf O Hf O O Hf Hf O Hf Hf Hf Hf O O O O O Hf O Hf O O O O O Hf O O O Hf O O Y Ga O O O O Ga Y Y Y Ga Ga O O O O O O", "tags": "10101111000111100010000110110000000110011110001110101001110001100001000111221222111212212211122122212112111212222121112212112121112222112121112211111111111111111111", "positions_angstrom": [[3.315, 3.98, 11.774], [3.743, 7.962, 6.187], [7.2, 5.51, 13.315], [6.683, 7.696, 8.082], [8.617, 6.112, 13.675], [1.266, 7.76, 9.558], [6.064, 8.411, 11.128], [2.724, 5.624, 9.206], [7.82, 4.75, 7.24], [2.595, 2.684, 7.517], [5.491, 1.182, 6.354], [0.487, 1.617, 10.943], [1.472, 4.956, 14.09], [-0.015, 3.171, 13.068], [6.24, 9.564, 9.994], [7.615, 5.301, 8.759], [2.109, 6.927, 8.497], [10.08, 1.79, 8.353], [5.724, 1.825, 12.988], [6.416, 6.373, 8.967], [4.412, 10.348, 8.316], [3.906, 3.559, 7.836], [4.159, 0.345, 6.779], [6.32, 6.928, 10.482], [4.564, 8.344, 11.745], [9.396, 4.462, 7.077], [3.286, 2.449, 12.354], [4.575, 0.88, 10.772], [6.806, 7.455, 6.47], [1.114, 6.364, 7.365], [6.284, 1.548, 8.85], [2.072, 2.208, 8.953], [2.573, 7.153, 5.335], [4.028, 4.717, 8.957], [5.128, 5.672, 8.304], [1.761, 4.501, 11.556], [0.035, 8.796, 9.322], [6.64, 1.864, 7.285], [7.368, 5.939, 6.215], [4.032, 4.886, 12.93], [10.225, 1.693, 12.376], [8.649, 7.739, 13.874], [4.078, 8.75, 13.253], [9.496, 8.738, 6.542], [3.752, 9.564, 5.887], [1.523, 3.654, 6.843], [4.337, 1.193, 12.331], [0.759, 1.314, 9.368], [4.868, 2.951, 15.737], [0.493, 5.216, 5.147], [4.239, 4.06, 10.438], [6.892, 3.44, 7.008], [9.878, 5.664, 12.656], [9.544, 8.254, 8.104], [1.056, 6.641, 5.773], [9.654, 8.868, 10.624], [0.844, 10.218, 9.106], [8.647, 1.39, 12.049], [3.296, 7.754, 7.752], [2.926, 1.389, 6.626], [8.011, 1.134, 6.887], [0.066, 0.532, 13.46], [4.164, 4.127, 16.529], [10.473, 7.84, 5.59], [5.292, 7.533, 5.855], [9.605, 1.288, 6.859], [10.063, 10.273, 6.477], [5.398, 0.339, 9.498], [0.107, 3.94, 6.139], [7.954, 8.522, 6.0], [10.096, 2.412, 5.751], [0.645, 4.64, 12.717], [2.942, 9.205, 19.769], [5.71, 7.43, 18.08], [1.602, 3.934, 21.791], [8.322, 0.432, 23.173], [6.819, 2.146, 18.225], [4.32, 7.438, 21.598], [3.075, 0.435, 23.183], [5.736, 2.184, 22.073], [5.509, 5.662, 19.968], [1.536, 9.152, 18.318], [1.386, 2.038, 18.053], [9.572, 3.937, 21.587], [0.205, 9.243, 19.981], [9.571, 0.436, 21.591], [4.371, 2.188, 23.549], [5.433, 9.233, 19.891], [4.321, 0.438, 21.595], [0.488, 5.685, 22.073], [0.227, 3.927, 17.998], [7.293, 8.808, 16.212], [8.161, 2.134, 19.728], [9.57, 7.436, 21.588], [1.601, 7.437, 21.793], [7.978, 10.408, 14.314], [9.619, 2.187, 23.547], [7.179, 9.186, 23.597], [7.178, 5.68, 23.602], [6.704, 9.291, 17.941], [5.736, 9.185, 22.075], [0.2, 2.129, 19.845], [8.069, 0.645, 17.684], [1.928, 2.185, 23.608], [9.327, 7.379, 19.527], [9.319, 0.391, 19.468], [2.805, 3.904, 17.459], [1.929, 9.185, 23.608], [8.448, 6.835, 17.678], [3.073, 7.435, 23.185], [6.85, 0.434, 21.781], [4.321, 3.942, 21.597], [1.601, 0.435, 21.795], [2.986, 5.62, 19.641], [0.488, 2.184, 22.076], [5.507, 2.297, 19.83], [6.851, 5.717, 18.355], [5.245, 4.334, 17.82], [9.62, 9.181, 23.547], [8.325, 7.431, 23.174], [9.335, 3.904, 19.49], [7.178, 2.182, 23.596], [4.071, 0.438, 19.418], [4.171, 7.475, 19.448], [0.487, 9.184, 22.076], [1.473, 5.774, 18.221], [6.851, 3.935, 21.783], [5.504, 0.485, 17.95], [8.156, 5.654, 19.881], [8.2, 9.108, 19.341], [6.848, 7.433, 21.789], [3.073, 3.934, 23.184], [9.62, 5.682, 23.544], [8.324, 3.932, 23.172], [0.322, 7.476, 18.259], [7.044, 8.887, 12.318], [4.37, 5.686, 23.559], [2.666, 0.374, 17.881], [1.928, 5.685, 23.604], [4.061, 3.953, 19.538], [-0.03, 8.817, 16.071], [0.206, 5.621, 19.924], [4.372, 9.187, 23.554], [5.734, 5.682, 22.08], [5.211, 8.535, 14.374], [3.765, 10.388, 13.121], [9.194, 9.428, 12.506], [9.798, 7.137, 16.272], [2.777, 7.483, 17.939], [0.602, 2.039, 16.17], [4.081, 5.448, 15.604], [0.781, 5.912, 16.366], [3.066, 5.997, 14.141], [5.943, 3.926, 14.027], [-0.072, 4.02, 15.612], [9.736, 0.258, 15.764], [7.498, 1.48, 13.506], [6.992, 8.767, 14.379], [7.805, 2.849, 14.66], [2.946, 2.27, 19.534], [9.015, 5.694, 15.219], [0.163, 0.303, 17.986], [2.864, 7.732, 13.665], [7.849, 3.914, 17.93]]}, "run_times": ["melt and quench of 2 cells with the learned potential PET-MAD, 64 runs (164 atoms): 1,965 to 5,488 s each on 4 vCPUs (AMD EPYC, Intel Xeon).", "r²SCAN relaxation, 127 runs (164 atoms): 103 to 983 s each on 16 vCPUs (AMD EPYC, Intel Xeon).", "HSE06 single point, 4 runs (164 atoms): 441 to 606 s each on 16 vCPUs (AMD EPYC)."]}